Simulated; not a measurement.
{"formula": "Zr4PdSi", "space_group": "P4/mcc", "property": "relaxed structure and formation energy", "method": {"name": "r²SCAN", "program": "dft", "known_error": "On alloys and other crystals with few anions or none in our tests, it missed measured formation enthalpies by 0.05 eV per atom and volumes by 1.5% on average. Its competing phases and elements may have used any of our builds. Put on one zero, their energies agreed within 0.13 meV per atom in nine of ten, but about one magnetic run in fifty ended in another state."}, "notes": ["A learned potential took the relaxation's first steps, and DFT finished it. No distortion of lower symmetry was looked for, except any that an order of spins or orbitals brings, so the crystal may be unstable against one.", "The hull is built from a list of measured and predicted phases of these elements, in the same method. Most of those were relaxed by a learned potential and then loosely by DFT, which in a few left the potential's cell as it was.", "In our tests the cohesive energies of 22 transition metals missed by 0.4 eV per atom on average, and a compound carries its elements' errors in proportion.", "The states at the Fermi level are averaged over about 0.1 eV.", "The formation energy is relative to ω-Zr (lower in r²SCAN than its usual form), fcc Pd (ferromagnetic in r²SCAN, unlike the real metal; the moments lower that metal by about 10 meV per Pd atom) and diamond Si.", "Our list of phases has no other structure of this formula, so none was compared."], "caution": "Some of these results are doubtful; see the notes after them.", "structure": {"cell": {"a": 6.666, "c": 5.357}, "sites": [["Zr", "8m", 0.1616, 0.3464, 0], ["Pd", "2a", 0, 0, 0.25], ["Si", "2c", 0.5, 0.5, 0.25]], "relaxed_in": "r²SCAN", "before_relaxation": {"source": "a calculated one from the Alexandria database", "space_group": "P4/mcc", "cell": {"a": 6.667, "c": 5.4}, "sites": [["Zr", "8m", 0.1627, 0.3468, 0], ["Pd", "2a", 0, 0, 0.25], ["Si", "2c", 0.5, 0.5, 0.25]]}}, "values": {"formation_energy_eV_per_atom": -0.626, "energy_above_hull_meV_per_atom": 32, "cohesive_energy_eV_per_atom": 5.88, "band_gap_eV": 0.0, "states_at_fermi_level_per_eV_per_atom": 0.64, "unenhanced_sommerfeld_coefficient_mJ_per_K2_per_mol_of_atoms": 1.51, "density_g_per_cm3": 6.97, "volume_Å3_per_atom": 19.84, "magnetic_order": "antiferromagnetic", "kind_of_order_is_decided_in_this_method": true, "net_moment_μB_per_formula_unit": 0.0, "dimensions_of_bonding": 3, "is_polar": false, "nearest_neighbours_Å": {"Pd–Pd": 2.68, "Si–Si": 2.68, "Zr–Si": 2.82}, "neighbours": {"Zr": "2 Si at 2.82 Å, 2 Pd at 2.88 Å and 11 Zr at 2.97 to 3.60 Å", "Pd": "2 Pd at 2.68 Å and 8 Zr at 2.88 Å", "Si": "2 Si at 2.68 Å and 8 Zr at 2.82 Å"}, "lowest_mixture_of_other_formulas": [{"formula": "Zr2Pd", "space_group": "I4/mmm", "share_of_atoms": 0.5, "formation_energy_eV_per_atom": -0.49, "structure_is_from": "the Materials Project"}, {"formula": "Zr2Si", "space_group": "I4/mcm", "share_of_atoms": 0.5, "formation_energy_eV_per_atom": -0.827, "structure_is_from": "the Materials Project"}], "energy_above_that_mixture_meV_per_atom": 32}, "notes_on_the_results": {"notes": ["The relaxed crystal is itself among the listed phases, one from Alexandria.", "DFT often gives a metal weak moments that the real one lacks, so this one's may not be real."]}, "run_times": {"relaxation_and_ground_state": ["The learned potential PET-MAD, first guess at the structure, which DFT may not use (12 atoms): 15 s on 4 vCPUs (Intel Xeon).", "r²SCAN single point, 6 runs (12 atoms): from 10 s (128 k-points, light settings) to 75 s (128 k-points, spin-polarised, light settings) on 4 vCPUs (AMD EPYC), summing to 2.5 min.", "r²SCAN single point, 5 runs (spin-polarised): from 11 s (24 atoms, 64 k-points, light settings) to 21 s (24 atoms, 180 k-points) on 16 vCPUs (AMD EPYC), summing to 79 s.", "r²SCAN relaxation (12 atoms, 160 k-points, spin-polarised, 5 steps): 16 s on 16 vCPUs (AMD EPYC).", "r²SCAN single point with band energies (24 atoms, 180 k-points, bands at 58 k-points, spin-polarised): 54 s on 16 vCPUs (AMD EPYC).", "Together these used 51 vCPU-minutes."]}}